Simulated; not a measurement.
{"formula": "TlAlSiO4", "space_group": "Pnma", "property": "point defect", "of": {"defect": "Eu on Tl's site"}, "method": {"name": "HSE06 supercell at one k-point, with the atoms held where r²SCAN left them after a search in PBEsol, and corrected for its size", "program": "VASP 6.6.1, with our DFT code for the band gap and the permittivities, and pydefect 0.10.1 for the correction", "known_error": "Levels of a 4f shell weren't checked against measurement, but in r²SCAN Eu's lay 1.1 and 2.9 eV nearer the valence band, in two crystals, than an empirical model of spectra puts them."}, "notes": ["Charges from +2 to 0 were calculated, in a supercell of 56 atoms whose images lie 9.8 Å apart. There, at one mean-value k-point, away from Γ, VASP relaxed eleven defect structures with PBEsol, and then, with r²SCAN, the best at each charge that the defect held. A relaxation stops, often at its first step in the second functional, once it is predicted to gain under 4 meV more in the first or 8 meV in the second, and that gain is counted. One that runs out of steps may have up to 50 meV left. The size correction (after Kumagai and Oba) uses a static permittivity of 10 to 23 by axis.", "Each charge's spin was set by Hund's rule.", "The remaining notes are on the crystal's structure and ground state.", "The gap in r²SCAN is typically 20 to 30% too narrow, by our tests.", "With spin–orbit coupling a gap in r²SCAN is usually too narrow, so it needn't be nearer the real one than the gap without."], "caution": "Some of these results are doubtful; see the notes after them.", "values": {"stable_charges": null, "transition_levels": null}, "structure": {"cell": {"a": 8.198, "b": 5.408, "c": 9.51}, "sites": [["Tl", "4c", 0.009, 0.25, 0.1834], ["Al", "4c", 0.3079, 0.25, 0.9124], ["Si", "4c", 0.2087, 0.25, 0.5731], ["O", "4c", 0.0148, 0.25, 0.562], ["O", "4c", 0.269, 0.25, 0.734], ["O", "8d", 0.2146, 0.5075, 0.9932]], "relaxed_in": "r²SCAN", "starting_structure": "a measured one from the Crystallography Open Database"}, "ground_state": {"method": "r²SCAN", "program": "our DFT code", "energy_above_hull_meV_per_atom": 0, "magnetic_order": "none"}, "notes_on_the_results": {"notes": ["VASP then ran HSE06 on four of the defect's structures and on the perfect cell, with the atoms held. Those are the states that were stable in r²SCAN or might become so, with any other spin that lay lowest in PBEsol but that neither of the two could hold, and the hybrid hasn't tested any other charge. The valence-band top is the perfect cell's highest level, moved by r²SCAN's step from its k-point to the true top, and the gap of 4.8 eV is HSE06's by our DFT code. These values leave out spin–orbit coupling, which narrows the ground state's gap by 0.22 eV.", "Its levels in HSE06 aren't settled, since not every run finished soundly.", "Counting from the valence-band top, the study from r²SCAN's energies, in the same gap, has (+2/+1) at 1.54 eV; (+1/0) not settled.", "These further numbers aren't settled. HSE06 has only a state at a charge of +2, and so no level.", "The remaining notes are on the crystal's structure and ground state.", "The crystal's relaxation began in space group P2_1/c with 28 atoms in the primitive cell, and ended within 0.03 Å of the higher symmetry of space group Pnma.", "Learned potentials relaxed some other structures of this formula and put them higher, and DFT didn't calculate them, so one may still be lower."]}, "run_times": {"this_property": ["Our DFT code, r²SCAN single point (28 atoms, 24 k-points): 19 s on 4 vCPUs (Intel Xeon).", "Our DFT code, r²SCAN single point (28 atoms, 90 k-points): 19 s on 16 vCPUs (Intel Xeon).", "Our DFT code, HSE06 single point (28 atoms, 18 k-points): 2.0 min on 16 vCPUs (Intel Xeon).", "Our DFT code, r²SCAN single point with band energies (28 atoms, 54 k-points, bands at 4 k-points): 13 s on 16 vCPUs (Intel Xeon).", "Our DFT code, r²SCAN DFPT Γ-point phonons, permittivity and Born charges with their ground state (28 atoms, 24 k-points, further k-points of its own for the field's response): 62 s on 16 vCPUs (AMD EPYC).", "pydefect, finite-size charge corrections, 9 runs: 2 to 6 s each on 4 vCPUs, summing to 29 s.", "Its runs, timed or not, include those on the perfect crystal, and the semilocal search for the defect's structures."]}}